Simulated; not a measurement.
{"formula": "K2Dy2NpSe6", "space_group": "C2/m", "property": "relaxed structure and formation energy", "method": {"name": "r²SCAN+rVV10", "program": "Our DFT code, and our DFT code for spin–orbit coupling", "known_error": "On compounds of Pa to Cm in our tests, with or without rVV10, it missed over 50 measured formation enthalpies by 0.07 to 0.08 eV per atom and 147 volumes by 2.2% on average."}, "notes": ["A learned potential took the relaxation's first steps, and DFT finished it. No distortion of lower symmetry was looked for, except any that an order of spins or orbitals brings, so the crystal may be unstable against one.", "The values with spin–orbit coupling rest on a further run, with no atom moved and the spins started along c. All the others leave it out. With Pa to Cm we haven't tested the coupling's effect on the formation energy against measurement, and it can differ much between functionals and between programs.", "The hull is built from a list of measured and predicted phases of these elements, in the same method. Most of those were relaxed by a learned potential and then loosely by DFT, which in a few left the potential's cell as it was.", "A label such as Se1 counts that element's sites, in the structure's order.", "Our list of phases has no other structure of this formula, so none was compared.", "Dy is calculated as trivalent, with its 4f electrons held in the core, so their moment and levels are left out. Its PAW file is pslibrary's, regenerated with an added f projector that was set by agreement with VASP.", "A partly filled 5f shell has several states in r²SCAN, and a calculation can end in one that is up to 0.1 eV per atom above the lowest, with another gap and another ranking of the magnetic orders.", "The moments on neptunium are the spins alone, without the orbital moment, which opposes the spin and is usually as large or larger. The real moments on neptunium, and their order, may be quite different, or they may vanish.", "Neptunium has no stable isotope, so this crystal is radioactive.", "With spin–orbit coupling a gap in r²SCAN+rVV10 is usually too narrow, so it needn't be nearer the real one than the gap without.", "r²SCAN+rVV10 can choose the wrong magnetic order, or give one to a crystal that really has none."], "structure": {"cell": {"a": 7.157, "b": 12.386, "c": 8.037, "beta": 107.44}, "sites": [["K", "4g", 0, 0.1683, 0], ["Dy", "4h", 0, 0.3334, 0.5], ["Np", "2c", 0, 0, 0.5], ["Se", "4i", 0.2613, 0, 0.2962], ["Se", "8j", 0.2338, 0.1651, 0.7041]], "relaxed_in": "r²SCAN+rVV10", "before_relaxation": {"source": "a calculated one from the Alexandria database", "space_group": "C2/m", "cell": {"a": 7.22, "b": 12.493, "c": 8.219, "beta": 107.26}, "sites": [["K", "4g", 0, 0.1684, 0], ["Dy", "4h", 0, 0.3334, 0.5], ["Np", "2c", 0, 0, 0.5], ["Se", "4i", 0.2606, 0, 0.3001], ["Se", "8j", 0.2318, 0.1649, 0.7004]]}}, "values": {"formation_energy_eV_per_atom": -1.92, "energy_above_hull_meV_per_atom": 22, "band_gap_eV": 1.46, "gap_is_direct": true, "least_direct_gap_eV": 1.46, "density_g_per_cm3": 5.44, "volume_Å3_per_atom": 30.89, "magnetic_order_without_4f_moments": "antiferromagnetic", "kind_of_order_is_decided_in_this_method": true, "net_moment_without_4f_moments_μB_per_formula_unit": 0.0, "formation_energy_with_spin_orbit_eV_per_atom": -1.917, "band_gap_with_spin_orbit_eV": 1.28, "dimensions_of_bonding": 3, "is_polar": false, "nearest_neighbours_Å": {"Np–Se": 2.83, "Dy–Se": 2.86, "K–Se": 3.29}, "neighbours": {"K": "6 Se at 3.29 Å [KSe₆ octahedron, angles 77 to 103°]", "Dy": "6 Se at 2.86 Å [DySe₆ octahedron, angles 86 to 93°]", "Np": "6 Se at 2.83 Å [NpSe₆ octahedron]", "Se1": "1 Np at 2.83 Å, 2 Dy at 2.86 Å and 2 K at 3.29 Å", "Se2": "1 Np at 2.83 Å, 2 Dy at 2.86 Å and 2 K at 3.29 Å"}, "lowest_mixture_of_other_formulas": [{"formula": "KDySe2", "space_group": "R-3m", "share_of_atoms": 0.727, "formation_energy_eV_per_atom": -2.054, "structure_is_by_analogy": true}, {"formula": "NpSe2", "space_group": "Pbcm", "share_of_atoms": 0.273, "formation_energy_eV_per_atom": -1.643, "structure_is_by_analogy": true}], "energy_above_that_mixture_meV_per_atom": 22}, "notes_on_the_results": {"notes": ["Through its 6 Se, Dy shares edges with 3 Dy and 3 Np. Through its 6 Se, Np shares edges with 6 Dy. That count leaves out K.", "The formation energy is relative to bcc K, hcp Dy (with weak ferromagnetic 5d moments in r²SCAN+rVV10; another order or stacking of that metal may lie slightly lower), α-Np and trigonal Se.", "Formation energies here have false steps from one lanthanide to the next. The energy above the hull mostly cancels these steps. These calculations overstate the lanthanides' contraction. In our r²SCAN tests against measured cells, insulators' volumes were typically 2% too large with Pr or Nd and 1 to 2% too small with Dy to Tm, against 0.5% too large with Y, La or Lu.", "The spins lie 7.2 Å or more apart and hardly couple, so they would be paramagnetic at all but the lowest temperatures.", "Its gap is called direct or indirect in the zone of the magnetic cell, which is twice as large as the crystal's primitive cell and folds its bands. r²SCAN puts the filled 5f levels of neptunium too high and the empty ones too low, so the real gap may be much wider than r²SCAN's.", "The earlier builds can't add it with PAW files that hold 4f electrons in the core. The runs started from the ground state's moments, but not from its filling of the f orbitals, and may have ended in another. The two runs' gaps are 1.36 eV with the coupling and 1.54 eV without it, and the gap that is given adds that change to the ground state's own. The run with the coupling was started afresh, and also from the state without it. The starts ended within 0.1 meV per atom of each other, and the first is given."]}, "run_times": {"relaxation_and_ground_state": ["The learned potential PET-OMat, first guess at the structure, which DFT may not use (11 atoms): 9 s on 4 vCPUs (AMD EPYC).", "Our DFT code, r²SCAN+rVV10 single point, 6 runs (11 atoms, spin-polarised): from 75 s (32 k-points, light settings) to 2.4 min (24 k-points) on 4 vCPUs (Intel Xeon), summing to 10 min.", "Our DFT code, r²SCAN+rVV10 single point, 8 runs (spin-polarised): from 46 s (11 atoms, 108 k-points) to 3.5 min (22 atoms, 16 k-points, light settings) on 16 vCPUs (Intel Xeon), summing to 16 min.", "Our DFT code, r²SCAN+rVV10 relaxation (11 atoms, 24 k-points, spin-polarised, 6 steps): 2.3 min on 16 vCPUs (Intel Xeon).", "Our DFT code, r²SCAN+rVV10 single point with band energies, 2 runs (22 atoms, 64 k-points, spin-polarised): 3.7 min (bands at 68 k-points) and 5.2 min (bands at 39 k-points) on 16 vCPUs (Intel Xeon).", "Our DFT code, r²SCAN+rVV10 single point with band energies (22 atoms, 12 k-points, bands at 11 k-points, spin-polarised): 40 s on 16 vCPUs (Intel Xeon).", "Our DFT code, r²SCAN+rVV10+SOC single point with band energies, 2 runs (22 atoms, 12 k-points, bands at 11 k-points, with a search for the band edges over many further k-points): 2.2 min (after an SCF without the coupling) and 2.6 min on 16 vCPUs (Intel Xeon).", "Together these used 9.4 vCPU-hours."]}}